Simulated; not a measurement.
{"material": "monolayer WSe₂ on Pb(110)", "family": "contacts to monolayer semiconductors", "design": {"channel": "WSe2", "contact": "Pb", "face": "(110)"}, "system": "monolayer WSe₂ on Pb(110)", "channel": "WSe₂", "contact": "Pb", "contact_structure": "fcc", "contact_face": "(110)", "method": "One unstrained sheet on a slab of the contact, relaxed in r²SCAN+rVV10 by our DFT code, with 0.1 eV of Gaussian smearing, from a structure that the learned potential PET-MAD had chosen and relaxed. The free sheet's HSE06 band edges, with spin–orbit shifts from r²SCAN in VASP, are placed by the electrostatic potential at the sheet's innermost atoms. The values are the cells' weighted mean.", "check_against_measurements": {"summary": "Against published spectra of 18 monolayers on clean conductors (such as those of Bruix et al.), hole barriers were 0.20 eV off (root mean square, and 0.64 at worst), and the change from one channel to another 0.13 eV off, while three monolayer transistors' electron barriers (Xing et al. and Liu et al.) were 0.16 to 0.63 eV under the calculated ones. The change from one contact to another is much less sure: in those spectra it was 0.23 eV off, no better than predicting no change (0.20), and in devices, mostly of thicker flakes that were calculated as one sheet, it was 0.34 eV off against 0.42, a gain that rests on one laboratory's series, with only 5 of 14 large calculated changes measured at half their size or more. One more measured contact gave no result, as its relaxation didn't settle. A later comparison, with one spectrum each of MoSSe, WSSe, PtTe₂, phosphorene, arsenene and PbI₂ (such as that of Sakano et al.), was worse: their hole barriers were 0.38 eV off (0.73 for phosphorene), and a change of channel 0.41 eV, against 0.73 for predicting none. Beyond those, only the dichalcogenides of Mo and W, PtSe₂, InSe and GaSe were compared. The other properties, the metallic compounds and most of the other contacts weren't.", "properties": {"electron barrier": {"bar": "missed, with an error of 0.23 eV in a change of contact in spectra, against 0.20 for predicting no change, though it met the bar in devices and, over all the spectra, for a change of channel", "least_change_taken_as_resolved": "0.45 eV"}, "hole barrier": {"bar": "missed, with an error of 0.23 eV in a change of contact in spectra, against 0.20 for predicting no change, though it met the bar in devices and, over all the spectra, for a change of channel", "least_change_taken_as_resolved": "0.45 eV"}}, "failed": {"a barrier's change between two contacts, against spectra": "an error in a change of 0.23 eV, against a bar of 0.40 and 0.20 for predicting no change, though it beat that against devices"}}, "limits": "This is an ideal, clean and static contact to an undoped sheet, unlike a metal that is evaporated straight onto one. The free sheet's edges are moved rigidly, which leaves out the contact's screening of the gap and the mixing of their states. Barriers read from transistors can be far lower. Only pure Fe, Co and Ni have spin, and no charge density wave is looked for, though a contact's free top layer can relax into one. The sheet can shift one thin slab's work function by up to about 0.3 eV.", "definitions": "The electron barrier is the sheet's conduction edge less the Fermi level, and the hole barrier the Fermi level less its valence edge. The spacing is between the two facing planes of atoms. The work of separation parts the two without letting either relax.", "free_sheet": {"structure": "2H", "lattice_A": [3.299, 3.299], "ionisation_energy_eV": 5.229, "electron_affinity_eV": 3.48}, "values": {"electron_barrier_eV": 0.566, "hole_barrier_eV": 1.183, "work_function_of_slab_underside_eV": 3.759, "vacuum_level_change_on_adding_sheet_eV": 0.303, "rigid_work_of_separation_J_per_m2": 0.407, "spacing_between_outer_planes_A": 3.101}, "cells": [{"contact_thickness": "5 planes", "contact_strains": [0.0191, -0.0104], "area_A2": 122.51, "weight": 0.5, "values": {"electron_barrier_eV": 0.545, "hole_barrier_eV": 1.204, "work_function_of_slab_underside_eV": 3.741, "vacuum_level_change_on_adding_sheet_eV": 0.3, "rigid_work_of_separation_J_per_m2": 0.396, "spacing_between_outer_planes_A": 3.11}, "largest_force_eV_per_A": 0.017, "structure_from_learned_potential": {"cell_A": [[-1.649, 8.57, 0.0], [-13.195, -5.714, 0.0], [0.0, 0.0, 26.932]], "symbols": ["W", "Se", "Se", "W", "Se", "Se", "W", "Se", "Se", "W", "Se", "Se", "W", "Se", "Se", "W", "Se", "Se", "W", "Se", "Se", "W", "Se", "Se", "W", "Se", "Se", "W", "Se", "Se", "W", "Se", "Se", "W", "Se", "Se", "W", "Se", "Se", "Pb", "Pb", "Pb", "Pb", "Pb", "Pb", "Pb", "Pb", "Pb", "Pb", "Pb", "Pb", "Pb", "Pb", "Pb", "Pb", "Pb", "Pb", "Pb", "Pb", "Pb", "Pb", "Pb", "Pb", "Pb", "Pb", "Pb", "Pb", "Pb", "Pb", "Pb", "Pb", "Pb", "Pb", "Pb"], "positions_A": [[-13.788, -3.658, 18.256], [-13.783, -1.757, 19.926], [-13.786, -1.754, 16.587], [-15.432, -0.805, 18.265], [-15.435, 1.103, 19.928], [-15.432, 1.101, 16.608], [-10.485, -3.657, 18.264], [-10.488, -1.752, 19.928], [-10.483, -1.755, 16.605], [-12.138, -0.802, 18.257], [-12.135, 1.099, 19.927], [-12.135, 1.101, 16.591], [-13.782, 2.054, 18.264], [-13.786, 3.96, 19.927], [-13.782, 3.958, 16.605], [-8.836, -0.798, 18.266], [-8.837, 1.105, 19.93], [-8.833, 1.102, 16.6], [-10.488, 2.053, 18.26], [-10.486, 3.957, 19.929], [-10.485, 3.958, 16.6], [-5.536, -0.805, 18.266], [-5.539, 1.102, 19.932], [-5.538, 1.101, 16.61], [-7.188, 2.061, 18.264], [-7.186, 3.962, 19.93], [-7.184, 3.959, 16.594], [-8.836, 4.909, 18.264], [-8.837, 6.814, 19.932], [-8.836, 6.814, 16.606], [-2.242, -0.799, 18.258], [-2.237, 1.101, 19.927], [-2.241, 1.102, 16.587], [-3.886, 2.052, 18.267], [-3.89, 3.96, 19.93], [-3.888, 3.958, 16.609], [-5.54, 4.916, 18.262], [-5.536, 6.817, 19.929], [-5.537, 6.815, 16.589], [-11.79, -2.358, 13.576], [-5.882, -1.332, 13.55], [-10.395, 0.854, 13.562], [-0.012, 0.069, 13.563], [-4.495, 1.953, 13.545], [-8.947, 4.033, 13.552], [-3.087, 5.303, 13.544], [-11.926, 3.498, 12.031], [-5.985, 4.661, 12.0], [-8.844, -1.833, 12.021], [-13.344, 0.232, 12.015], [-2.934, -0.617, 11.984], [-7.415, 1.396, 12.014], [-1.537, 2.667, 12.001], [-10.368, 0.816, 10.252], [-4.477, 2.041, 10.252], [-8.954, 4.081, 10.252], [-11.781, -2.449, 10.252], [-3.063, 5.306, 10.252], [-5.891, -1.224, 10.252], [-13.195, -5.714, 10.252], [-8.836, -1.836, 8.48], [-2.945, -0.612, 8.48], [-7.422, 1.428, 8.48], [-11.899, 3.469, 8.48], [-1.532, 2.653, 8.48], [-6.008, 4.693, 8.48], [-13.313, 0.204, 8.48], [-8.954, 4.081, 7.0], [-3.063, 5.306, 7.0], [-5.891, -1.224, 7.0], [-10.368, 0.816, 7.0], [0.0, 0.0, 7.0], [-4.477, 2.041, 7.0], [-11.781, -2.449, 7.0]]}, "structure_after_dft": {"cell_A": [[-1.649, 8.57, 0.0], [-13.195, -5.714, 0.0], [0.0, 0.0, 26.932]], "symbols": ["W", "Se", "Se", "W", "Se", "Se", "W", "Se", "Se", "W", "Se", "Se", "W", "Se", "Se", "W", "Se", "Se", "W", "Se", "Se", "W", "Se", "Se", "W", "Se", "Se", "W", "Se", "Se", "W", "Se", "Se", "W", "Se", "Se", "W", "Se", "Se", "Pb", "Pb", "Pb", "Pb", "Pb", "Pb", "Pb", "Pb", "Pb", "Pb", "Pb", "Pb", "Pb", "Pb", "Pb", "Pb", "Pb", "Pb", "Pb", "Pb", "Pb", "Pb", "Pb", "Pb", "Pb", "Pb", "Pb", "Pb", "Pb", "Pb", "Pb", "Pb", "Pb", "Pb", "Pb"], "positions_A": [[-13.784, -3.653, 18.273], [-13.78, -1.752, 19.943], [-13.782, -1.75, 16.598], [-15.428, -0.801, 18.282], [-15.432, 1.106, 19.945], [-15.429, 1.106, 16.617], [-10.481, -3.652, 18.289], [-10.487, -1.746, 19.95], [-10.477, -1.747, 16.619], [-12.135, -0.797, 18.276], [-12.133, 1.104, 19.946], [-12.134, 1.108, 16.605], [-13.78, 2.06, 18.284], [-13.785, 3.966, 19.946], [-13.777, 3.966, 16.618], [-8.831, -0.795, 18.291], [-8.835, 1.11, 19.952], [-8.828, 1.107, 16.617], [-10.484, 2.057, 18.28], [-10.483, 3.96, 19.95], [-10.486, 3.962, 16.614], [-5.532, -0.804, 18.285], [-5.532, 1.102, 19.951], [-5.539, 1.101, 16.622], [-7.182, 2.06, 18.289], [-7.182, 3.965, 19.951], [-7.181, 3.961, 16.612], [-8.833, 4.911, 18.284], [-8.832, 6.816, 19.952], [-8.838, 6.816, 16.621], [-2.236, -0.797, 18.276], [-2.232, 1.105, 19.943], [-2.236, 1.105, 16.598], [-3.882, 2.053, 18.283], [-3.883, 3.96, 19.947], [-3.887, 3.959, 16.62], [-5.534, 4.916, 18.283], [-5.53, 6.82, 19.947], [-5.534, 6.817, 16.604], [-11.801, -2.46, 13.51], [-5.875, -1.239, 13.498], [-10.388, 0.802, 13.504], [-0.019, -0.011, 13.506], [-4.47, 2.048, 13.497], [-8.951, 4.061, 13.499], [-3.074, 5.31, 13.503], [-11.911, 3.473, 12.039], [-6.002, 4.682, 12.025], [-8.839, -1.842, 12.047], [-13.324, 0.205, 12.028], [-2.943, -0.614, 12.021], [-7.416, 1.412, 12.043], [-1.533, 2.652, 12.023], [-10.368, 0.816, 10.225], [-4.477, 2.041, 10.225], [-8.954, 4.081, 10.225], [-11.781, -2.449, 10.225], [-3.063, 5.306, 10.225], [-5.891, -1.224, 10.225], [-13.195, -5.714, 10.225], [-8.836, -1.836, 8.45], [-2.945, -0.612, 8.45], [-7.422, 1.428, 8.45], [-11.899, 3.469, 8.45], [-1.532, 2.653, 8.45], [-6.008, 4.693, 8.45], [-13.313, 0.204, 8.45], [-8.954, 4.081, 6.998], [-3.063, 5.306, 6.998], [-5.891, -1.224, 6.998], [-10.368, 0.816, 6.998], [0.0, 0.0, 6.998], [-4.477, 2.041, 6.998], [-11.781, -2.449, 6.998]]}}, {"contact_thickness": "6 planes", "contact_strains": [0.0191, -0.0104], "area_A2": 122.51, "weight": 0.5, "values": {"electron_barrier_eV": 0.587, "hole_barrier_eV": 1.162, "work_function_of_slab_underside_eV": 3.777, "vacuum_level_change_on_adding_sheet_eV": 0.306, "rigid_work_of_separation_J_per_m2": 0.417, "spacing_between_outer_planes_A": 3.092}, "largest_force_eV_per_A": 0.015, "structure_from_learned_potential": {"cell_A": [[-1.649, 8.57, 0.0], [-13.195, -5.714, 0.0], [0.0, 0.0, 28.852]], "symbols": ["W", "Se", "Se", "W", "Se", "Se", "W", "Se", "Se", "W", "Se", "Se", "W", "Se", "Se", "W", "Se", "Se", "W", "Se", "Se", "W", "Se", "Se", "W", "Se", "Se", "W", "Se", "Se", "W", "Se", "Se", "W", "Se", "Se", "W", "Se", "Se", "Pb", "Pb", "Pb", "Pb", "Pb", "Pb", "Pb", "Pb", "Pb", "Pb", "Pb", "Pb", "Pb", "Pb", "Pb", "Pb", "Pb", "Pb", "Pb", "Pb", "Pb", "Pb", "Pb", "Pb", "Pb", "Pb", "Pb", "Pb", "Pb", "Pb", "Pb", "Pb", "Pb", "Pb", "Pb", "Pb", "Pb", "Pb", "Pb", "Pb", "Pb", "Pb"], "positions_A": [[-13.796, -3.641, 20.179], [-13.792, -1.739, 21.847], [-13.794, -1.737, 18.51], [-15.441, -0.787, 20.185], [-15.442, 1.119, 21.848], [-15.44, 1.118, 18.528], [-10.492, -3.64, 20.186], [-10.495, -1.735, 21.85], [-10.49, -1.736, 18.526], [-12.146, -0.785, 20.179], [-12.143, 1.117, 21.848], [-12.144, 1.119, 18.512], [-13.791, 2.071, 20.184], [-13.794, 3.977, 21.848], [-13.79, 3.977, 18.527], [-8.843, -0.781, 20.186], [-8.845, 1.122, 21.85], [-8.841, 1.12, 18.521], [-10.496, 2.07, 20.181], [-10.494, 3.974, 21.85], [-10.494, 3.975, 18.52], [-5.545, -0.789, 20.186], [-5.546, 1.118, 21.852], [-5.546, 1.116, 18.529], [-7.195, 2.076, 20.185], [-7.194, 3.978, 21.85], [-7.192, 3.976, 18.515], [-8.844, 4.925, 20.184], [-8.844, 6.83, 21.852], [-8.844, 6.83, 18.526], [-2.25, -0.783, 20.18], [-2.246, 1.118, 21.848], [-2.248, 1.119, 18.51], [-3.896, 2.068, 20.186], [-3.897, 3.975, 21.85], [-3.896, 3.973, 18.528], [-5.547, 4.931, 20.182], [-5.544, 6.832, 21.849], [-5.545, 6.832, 18.512], [-11.793, -2.362, 15.418], [-5.877, -1.296, 15.397], [-10.381, 0.858, 15.387], [-0.013, 0.065, 15.404], [-4.477, 2.01, 15.4], [-8.946, 4.049, 15.386], [-3.075, 5.33, 15.392], [-11.932, 3.506, 13.962], [-5.983, 4.671, 13.944], [-8.84, -1.837, 13.958], [-13.344, 0.236, 13.952], [-2.941, -0.6, 13.936], [-7.399, 1.395, 13.952], [-1.539, 2.677, 13.946], [-10.368, 0.816, 11.948], [-4.477, 2.041, 11.948], [-8.954, 4.081, 11.948], [-11.781, -2.449, 11.948], [-3.063, 5.306, 11.948], [-5.891, -1.224, 11.948], [-13.195, -5.714, 11.948], [-8.836, -1.836, 10.405], [-2.945, -0.612, 10.405], [-7.422, 1.428, 10.405], [-11.899, 3.469, 10.405], [-1.532, 2.653, 10.405], [-6.008, 4.693, 10.405], [-13.313, 0.204, 10.405], [-8.954, 4.081, 8.422], [-3.063, 5.306, 8.422], [-5.891, -1.224, 8.422], [-10.368, 0.816, 8.422], [0.0, 0.0, 8.422], [-4.477, 2.041, 8.422], [-11.781, -2.449, 8.422], [-7.422, 1.428, 7.0], [-1.532, 2.653, 7.0], [-6.008, 4.693, 7.0], [-8.836, -1.836, 7.0], [-13.313, 0.204, 7.0], [-2.945, -0.612, 7.0], [-11.899, 3.469, 7.0]]}, "structure_after_dft": {"cell_A": [[-1.649, 8.57, 0.0], [-13.195, -5.714, 0.0], [0.0, 0.0, 28.852]], "symbols": ["W", "Se", "Se", "W", "Se", "Se", "W", "Se", "Se", "W", "Se", "Se", "W", "Se", "Se", "W", "Se", "Se", "W", "Se", "Se", "W", "Se", "Se", "W", "Se", "Se", "W", "Se", "Se", "W", "Se", "Se", "W", "Se", "Se", "W", "Se", "Se", "Pb", "Pb", "Pb", "Pb", "Pb", "Pb", "Pb", "Pb", "Pb", "Pb", "Pb", "Pb", "Pb", "Pb", "Pb", "Pb", "Pb", "Pb", "Pb", "Pb", "Pb", "Pb", "Pb", "Pb", "Pb", "Pb", "Pb", "Pb", "Pb", "Pb", "Pb", "Pb", "Pb", "Pb", "Pb", "Pb", "Pb", "Pb", "Pb", "Pb", "Pb", "Pb"], "positions_A": [[-13.787, -3.634, 20.114], [-13.784, -1.733, 21.784], [-13.787, -1.73, 18.44], [-15.434, -0.781, 20.124], [-15.436, 1.126, 21.788], [-15.433, 1.126, 18.458], [-10.486, -3.632, 20.131], [-10.491, -1.726, 21.793], [-10.481, -1.728, 18.46], [-12.138, -0.778, 20.117], [-12.137, 1.124, 21.787], [-12.138, 1.128, 18.447], [-13.785, 2.08, 20.127], [-13.79, 3.986, 21.789], [-13.781, 3.986, 18.458], [-8.836, -0.775, 20.134], [-8.838, 1.13, 21.795], [-8.833, 1.127, 18.459], [-10.488, 2.076, 20.122], [-10.487, 3.98, 21.792], [-10.49, 3.983, 18.457], [-5.537, -0.785, 20.127], [-5.536, 1.122, 21.793], [-5.542, 1.121, 18.465], [-7.187, 2.08, 20.131], [-7.185, 3.985, 21.793], [-7.186, 3.981, 18.453], [-8.837, 4.93, 20.126], [-8.836, 6.836, 21.795], [-8.841, 6.836, 18.464], [-2.24, -0.778, 20.117], [-2.236, 1.124, 21.784], [-2.241, 1.125, 18.439], [-3.888, 2.073, 20.126], [-3.888, 3.98, 21.79], [-3.89, 3.979, 18.461], [-5.538, 4.936, 20.124], [-5.533, 6.839, 21.789], [-5.539, 6.837, 18.445], [-11.802, -2.441, 15.375], [-5.886, -1.257, 15.355], [-10.382, 0.801, 15.366], [-0.017, 0.013, 15.367], [-4.478, 2.025, 15.357], [-8.953, 4.048, 15.358], [-3.072, 5.309, 15.36], [-11.916, 3.475, 14.002], [-5.993, 4.688, 13.993], [-8.842, -1.842, 14.002], [-13.328, 0.21, 13.998], [-2.937, -0.608, 13.993], [-7.412, 1.418, 13.996], [-1.536, 2.659, 13.996], [-10.368, 0.816, 11.953], [-4.477, 2.041, 11.953], [-8.954, 4.081, 11.953], [-11.781, -2.449, 11.953], [-3.063, 5.306, 11.953], [-5.891, -1.224, 11.953], [-13.195, -5.714, 11.953], [-8.836, -1.836, 10.506], [-2.945, -0.612, 10.506], [-7.422, 1.428, 10.506], [-11.899, 3.469, 10.506], [-1.532, 2.653, 10.506], [-6.008, 4.693, 10.506], [-13.313, 0.204, 10.506], [-8.954, 4.081, 8.516], [-3.063, 5.306, 8.516], [-5.891, -1.224, 8.516], [-10.368, 0.816, 8.516], [0.0, 0.0, 8.516], [-4.477, 2.041, 8.516], [-11.781, -2.449, 8.516], [-7.422, 1.428, 7.162], [-1.532, 2.653, 7.162], [-6.008, 4.693, 7.162], [-8.836, -1.836, 7.162], [-13.313, 0.204, 7.162], [-2.945, -0.612, 7.162], [-11.899, 3.469, 7.162]]}}], "run_times": ["starting structure from the learned potential PET-MAD, 2 runs (74 to 81 atoms): 57 to 59 s each on 16 vCPUs (AMD EPYC).", "r²SCAN+rVV10 relaxation in our DFT code, 2 runs (74 to 81 atoms): 685 to 872 s each on 16 vCPUs (AMD EPYC).", "r²SCAN+rVV10 single point in our DFT code, 2 runs (74 to 81 atoms): 81 to 111 s each on 60 vCPUs (AMD EPYC, Intel Xeon).", "r²SCAN+rVV10 single points on the whole and its two parts in our DFT code, 2 runs (74 to 81 atoms): 154 to 180 s each on 16 vCPUs (AMD EPYC)."]}